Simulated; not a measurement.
{"subject": "Segregation of N as an interstitial to the (103)[010] symmetric tilt boundary of MoSi2 (C11b)", "series": ["Guests as interstitials at the (103)[010] symmetric tilt boundary of MoSi2 (C11b), in which the guest changes", "N as an interstitial at the grain boundaries of MoSi2 (C11b), in which the boundary changes"], "method": "Plane-wave PAW r²SCAN, at a cutoff of 510 eV, with no spin–orbit coupling, zero-point energy or entropy. The periodic cell has 180 sites and one guest for every 0.99 nm² of the boundary, 10.1 Å from its images. Its size is fixed, and its second boundary, whose atoms are held, is 12.1 Å away. The learned potential PET-MAD proposed forms at the boundary from 66 starts. r²SCAN relaxed 6 of those forms, mostly the likeliest to be lowest. The perfect crystal, in a cell of 81 sites, was searched likewise. Throughout, the perfect crystal included, the guest is an added atom. It may prefer another sort of site, which isn't compared here. A guest beside a vacancy wasn't tried, and a large one may lie lower there. Relaxations ran to 0.015 eV/Å, looser than the program's default, on 4 k-points with a Gaussian smearing of 0.25 eV. Each energy is a single point on 24 k-points, at a smearing of 0.15 eV, with a search for lower electronic states, extrapolated to no smearing. In those the program solves a few k-points and interpolates to the rest, which isn't its default, and the search's trials take a coarser mesh. The other cells' meshes are about as dense. The other methods are such single points on r²SCAN's lowest structures, scaled to their own volume of MoSi2: PBEsol (480 eV, lengths × 0.9978) and RPBE (480 eV, lengths × 1.0101). Neighbours are an element's atoms up to 1.25 times as far as its nearest. A segregation energy is a form's energy less that of the guest's lowest form in the perfect crystal, so a negative one means that the boundary binds it. The perfect crystal's lowest form was also relaxed in r²SCAN in a cell of 432 sites. That changes its lowest energy by -0.02 eV in r²SCAN, -0.02 eV in PBEsol and -0.03 eV in RPBE, and the segregation energies count from there. Whether the guest would dissolve or precipitate isn't tested.", "known_errors": "In our tests on 6 cases in conducting compounds, twice the area moved the lowest segregation energy by 0.03 eV on average (3% of the mean size, and at most 0.05 eV), and the change in the work of separation by 0.02 eV on average (2% of the mean size, and at most 0.03 eV). Harder searches on other potentials found a form over 0.05 eV lower, in the bulk or at the boundary, in 1 of 20 random cases, and on the faces in 1 of 20. The wider cells were of NiAl, RuAl and TiN, the searches were in those, ZrN and TaN, and neither had a silicide or an antisite. An added guest in a conducting compound has many forms. In MoSi2 and WSi2 a defect's energy can converge slowly with the cell's size. So a weak binding's sign may differ at a lower coverage. ", "lab_check": "Too few measurements could be compared to pass or fail our segregation energies in conducting compounds. Against the only one, a loosely measured free energy in NiAl, r²SCAN bound the guest too strongly, by 438% of the measured size.", "clean_boundary": {"method": "r²SCAN", "crystal": "C11b", "disorientation_deg": 78.4, "energy_J_m2": 0.788, "excess_volume_A": -0.0, "work_of_separation_J_m2": 4.03, "roomiest_hole_radius_A": 1.75, "roomiest_hole_radius_in_the_bulk_A": 1.73, "repeat_in_coincidence_cells": 1, "found_by": "A search of 3,470 trials on interatomic potentials, ranked by the learned PET-MAD, varied the grains' slide, the boundary's number of atoms and its repeat, at the crystal's composition. r²SCAN relaxed the lowest candidates, and this is the lowest of those that ended soundly, or the simplest that ties with it."}, "doubts": ["Some of these results are doubtful; see the notes after them."], "in_the_perfect_crystal": [{"form": "interstitial", "r²SCAN": {"nearest_site_of_the_clean_cell_A": 1.64, "guest_to_neighbours_A": {"Si": [1.75, 1.75], "Mo": [2.05, 2.05]}, "guest_Voronoi_volume_A3": 8.5, "largest_move_of_the_host_A": 0.2, "guest_Bader_charge_e": -2.16}}, {"form": "interstitial", "r²SCAN": {"nearest_site_of_the_clean_cell_A": 1.41, "guest_to_neighbours_A": {"Si": [1.72, 1.72], "Mo": [1.97, 2.35, 2.35]}, "guest_Voronoi_volume_A3": 9.6, "largest_move_of_the_host_A": 0.39, "guest_Bader_charge_e": -2.12, "above_the_lowest_eV": 0.49}}], "at_the_boundary": [{"form": "interstitial, on the plane", "such_places_per_nm2": 5.04, "r²SCAN": {"nearest_site_of_the_clean_cell_A": 1.27, "guest_to_neighbours_A": {"Si": [1.69, 1.87, 1.87], "Mo": [2.19, 2.23]}, "guest_Voronoi_volume_A3": 9.0, "largest_move_of_the_host_A": 0.52, "guest_Bader_charge_e": -2.31, "segregation_energy_eV": -1.36}}, {"form": "interstitial, 1.0 Å from the plane", "such_places_per_nm2": 10.09, "r²SCAN": {"nearest_site_of_the_clean_cell_A": 1.6, "guest_to_neighbours_A": {"Si": [1.76, 1.82, 1.97], "Mo": [2.08, 2.24]}, "guest_Voronoi_volume_A3": 8.4, "largest_move_of_the_host_A": 0.2, "guest_Bader_charge_e": -2.3, "segregation_energy_eV": -1.33}}, {"form": "interstitial, 0.6 Å from the plane", "such_places_per_nm2": 10.09, "r²SCAN": {"nearest_site_of_the_clean_cell_A": 1.42, "guest_to_neighbours_A": {"Si": [1.71, 1.78, 1.79], "Mo": [2.03]}, "guest_Voronoi_volume_A3": 8.6, "largest_move_of_the_host_A": 0.31, "guest_Bader_charge_e": -2.38, "segregation_energy_eV": -0.87}}, {"form": "interstitial, 3.5 Å from the plane", "such_places_per_nm2": 10.09, "r²SCAN": {"nearest_site_of_the_clean_cell_A": 1.54, "guest_to_neighbours_A": {"Si": [1.8, 1.8, 2.04], "Mo": [2.04, 2.24]}, "guest_Voronoi_volume_A3": 8.9, "largest_move_of_the_host_A": 0.51, "guest_Bader_charge_e": -2.22, "segregation_energy_eV": -0.73}}], "lowest_form": {"segregation_energy_eV": {"r²SCAN": -1.36, "RPBE": -1.03}, "agreement": "The methods agree on the sign. In r²SCAN and RPBE the boundary binds the guest. They span 0.33 eV, or 24% of the largest."}, "cohesion": {"method": "The cell is parted at the weakest cut that was found for the clean boundary (others may be as weak) by 13 Å of vacuum, with a dipole correction, and relaxed. The change in the work of separation is the guest's energy on the faces less that in its lowest form at the boundary (Rice and Wang's measure), so a positive one strengthens it and a negative one embrittles it. This is ideal brittle parting, with no plasticity, and it matters only as far as the guest gathers there. r²SCAN relaxed 5 of the potential's forms on the faces.", "lab_check": "Too few measurements could be compared to pass or fail our changes to cohesion in conducting compounds. r²SCAN had the right sign for 0 of 2 guests that mechanical tests find to strengthen NiAl's boundaries, or for 2 of 2 with the guest left where the cut finds it. No other compound was checked.", "with_the_guest_in_its_lowest_form_on_or_just_under_either_face": {"form": "added, 0.9 Å beyond the outermost plane of a face that ends in Mo and Si", "r²SCAN": {"guest_to_neighbours_A": {"Si": [1.72], "Mo": [2.04, 2.05]}, "largest_move_of_the_host_A": 0.38, "guest_Bader_charge_e": -1.68, "change_in_work_function_eV": 0.02, "segregation_energy_eV": -4.11}, "change_in_work_of_separation_eV_per_guest": {"r²SCAN": -2.75, "RPBE": -2.78}, "at_this_coverage": {"r²SCAN": {"J_m2": -0.44, "percent_of_the_clean_work": -11.0}}, "agreement": "The methods agree on the sign. In r²SCAN and RPBE it lowers the work of separation of the boundary. They span 0.03 eV, or 1% of the largest."}, "with_the_guest_left_where_that_cut_finds_it": {"form": "added, 0.2 Å beyond the outermost plane of a face that ends in Mo and Si", "r²SCAN": {"guest_to_neighbours_A": {"Si": [1.81, 1.92, 1.92], "Mo": [2.24, 2.47]}, "largest_move_of_the_host_A": 0.33, "guest_Bader_charge_e": -2.2, "change_in_work_function_eV": -0.03, "segregation_energy_eV": -4.02}, "change_in_work_of_separation_eV_per_guest": {"r²SCAN": -2.65, "RPBE": -2.55}, "at_this_coverage": {"r²SCAN": {"J_m2": -0.43, "percent_of_the_clean_work": -10.6}}, "agreement": "The methods agree on the sign. In r²SCAN and RPBE it lowers the work of this parting, which isn't the easiest. They span 0.10 eV, or 4% of the largest."}}, "structure": {"about": "The lowest form at the boundary, relaxed in r²SCAN, in Å, from the guest outwards. The boundary is normal to z.", "cell": [[8.004, 6.192, 0.0], [-8.004, 6.192, 0.0], [0.0, 0.0, 24.246]], "atoms": "N 0.00 0.00 0.00; Si 0.00 1.64 0.41; Si -1.65 -0.89 0.01; Si 1.65 -0.89 0.01; Mo 0.00 -0.49 -2.13; Mo 0.00 -0.38 2.19; Mo 0.00 -2.96 0.02; Si -1.60 1.64 -2.04; Si 1.60 1.64 -2.04; Si -1.66 1.67 2.16; Si 1.66 1.67 2.16; Si -3.18 1.26 0.03; Si 3.18 1.26 0.03; Si -1.60 -2.49 -2.00; Si 1.61 -2.49 -2.00; Si -1.59 -2.46 2.05; Si 1.59 -2.46 2.05; Mo -1.62 3.33 0.04; Mo 1.62 3.33 0.04; Mo -3.18 -0.43 -1.99; Mo 3.19 -0.43 -1.99; Mo 3.18 -0.41 2.06; Mo -3.18 -0.41 2.06; Si 0.00 3.72 -2.00; Mo -3.20 -2.91 0.04; Mo 3.20 -2.91 0.04; Si -1.59 -0.02 -4.03; Si 1.59 -0.02 -4.03; Si 0.00 3.79 2.12; Si 1.60 0.01 4.12; Si -1.60 0.01 4.12; Mo 0.00 2.07 -4.04; Si 0.00 -2.10 -4.06; Si 0.00 -2.07 4.13; Mo 0.00 2.08 4.13; Si -4.78 -0.87 0.03; Si 4.79 -0.87 0.04; Si 0.00 -4.57 -2.00; Si 0.00 -4.55 2.06; Si -1.61 -4.94 0.03; Si 1.61 -4.94 0.03; Si 0.00 5.33 0.03; Si -4.80 1.63 -1.99; Si 4.80 1.63 -1.99; Si 4.81 1.64 2.06; Si -4.81 1.64 2.06; Mo -3.20 2.05 -4.01; Mo 3.20 2.05 -4.01; Si -3.20 -2.09 -4.04; Si 3.20 -2.09 -4.04; Si 3.20 -2.06 4.11; Si -3.20 -2.06 4.11; Mo 3.21 2.07 4.10; Mo -3.21 2.07 4.10; Si -4.79 -2.47 -2.00; Si 4.80 -2.47 -2.00; Si 4.78 -2.45 2.07; Si -4.79 -2.45 2.07; Si -1.60 4.11 -4.03; Si 1.60 4.11 -4.03; Mo -1.60 -4.15 -4.02; Mo 1.60 -4.15 -4.02; Mo 1.60 -4.12 4.08; Mo -1.60 -4.12 4.08; Si 1.61 4.13 4.12; Si -1.61 4.13 4.12; Si 0.00 0.40 -6.06; Si 0.00 0.42 6.14; Si -4.80 0.00 -4.01; Si 4.80 0.00 -4.01; Si 4.80 0.02 4.09; Si -4.80 0.02 4.09; Mo -1.61 -1.66 -6.05; Mo 1.61 -1.66 -6.05; Mo -1.61 -1.64 6.12; Mo 1.61 -1.64 6.12; Si -1.60 2.48 -6.03; Mo -6.39 -0.43 -2.00; Si 1.60 2.48 -6.03; Mo 6.40 -0.43 -2.00; Mo 6.39 -0.41 2.08; Mo -6.40 -0.41 2.08; Si 1.60 2.50 6.11; Si -1.60 2.50 6.11; Si -3.20 0.40 -6.06; Si 3.20 0.40 -6.06; Si 3.21 0.42 6.14; Si -3.20 0.41 6.14; Si 0.00 -3.72 -6.03; Si 0.00 -3.70 6.10; Si 0.00 6.19 -4.01; Si 0.00 -6.17 4.09; Mo 0.00 4.54 -6.04; Mo 0.00 4.56 6.12; Si -3.20 -3.71 -6.03; Si 3.20 -3.71 -6.03; Si -3.19 -3.69 6.11; Si 3.19 -3.69 6.11; Mo -4.80 -1.66 -6.04; Mo 4.80 -1.66 -6.04; Mo -4.80 -1.64 6.11; Mo 4.80 -1.64 6.11; Si 0.00 -1.23 -8.04; Si 0.00 -1.22 8.12; Mo -1.60 0.83 -8.06; Mo 1.60 0.83 -8.06; Mo -1.60 0.84 8.14; Mo 1.60 0.84 8.14; Si 0.00 2.88 -8.07; Si 0.00 2.89 8.15; Si -3.20 -1.23 -8.05; Si 3.20 -1.23 -8.05; Si -3.20 -1.22 8.12; Si 3.20 -1.22 8.12; Si -6.40 0.40 -6.05; Si 6.41 0.40 -6.05; Si -1.60 -3.32 -8.07; Si 1.60 -3.32 -8.07; Si 6.40 0.42 6.13; Si -6.40 0.42 6.13; Si -1.60 -3.30 8.15; Si 1.60 -3.30 8.15; Si -3.20 2.88 -8.07; Si 3.20 2.88 -8.07; Si -3.20 2.89 8.14; Si 3.20 2.89 8.14; Mo -4.80 0.83 -8.06; Mo 4.80 0.83 -8.06; Mo -4.80 0.84 8.13; Mo 4.80 0.84 8.13; Mo 0.00 -5.37 -8.06; Mo 0.00 -5.35 8.13; Si 0.00 1.25 -10.07; Si 0.00 1.25 10.15; Si -1.60 -0.83 -10.07; Si 1.60 -0.83 -10.07; Si -1.60 -0.83 10.15; Si 1.60 -0.83 10.15; Si -6.40 -1.23 -8.04; Si 6.40 -1.23 -8.04; Si -6.40 -1.22 8.12; Si 6.40 -1.22 8.12; Mo 0.00 -2.89 -10.07; Mo 0.00 -2.88 10.15; Si -3.20 1.25 -10.07; Si 3.20 1.25 -10.07; Si -3.20 1.25 10.15; Si 3.20 1.25 10.15; Mo 1.60 3.30 -10.07; Mo -1.60 3.30 -10.07; Mo -1.60 3.31 10.14; Mo 1.60 3.31 10.14; Mo 3.20 -2.89 -10.07; Mo -3.20 -2.89 -10.07; Mo -3.20 -2.88 10.15; Mo 3.20 -2.88 10.15; Si 4.80 -0.83 -10.07; Si -4.80 -0.83 -10.07; Si -4.80 -0.83 10.15; Si 4.80 -0.83 10.15; Si -1.60 -4.95 -10.07; Si 1.60 -4.95 -10.07; Si -1.60 -4.94 10.15; Si 1.60 -4.94 10.15; Si 0.00 5.36 -10.07; Si 0.00 5.37 10.15; Mo 0.00 -0.40 -12.08; Si -1.60 1.62 -12.08; Si 1.60 1.62 -12.08; Si -1.60 -2.41 -12.08; Si 1.60 -2.41 -12.08; Mo -3.20 -0.40 -12.08; Mo 3.20 -0.40 -12.08; Si 0.00 3.78 -12.08; Si 0.00 -4.58 -12.08; Si -4.80 1.62 -12.08; Si 4.80 1.62 -12.08; Si -4.80 -2.41 -12.08; Si 4.80 -2.41 -12.08; Mo -6.40 -0.40 -12.08; Mo 6.40 -0.40 -12.08"}, "notes_on_the_results": {"doubts": ["In PBEsol, at the boundary, there's no value. Another form or spin state lies over 0.05 eV below r²SCAN's lowest there, in that method."]}, "run_times": ["relaxations with the learned potential PET-MAD, which propose the guest's sites, 3 runs (81 to 180 atoms): 136 to 558 s each on 16 vCPUs (AMD EPYC).", "r²SCAN relaxation, 19 runs (81 to 181 atoms): 67 to 899 s each on 8 vCPUs (AMD EPYC, Intel Xeon).", "r²SCAN single point, with a search for lower electronic states, in the DFT code, 5 runs (81 to 82 atoms): 309 to 489 s each on 8 vCPUs (AMD EPYC).", "PBEsol stresses of the perfect crystal, for its lattice, in the DFT code (3 atoms): 20 s on 16 vCPUs (AMD EPYC).", "PBEsol single point, with a search for lower electronic states, in the DFT code, 4 runs (81 to 82 atoms): 178 to 201 s each on 8 vCPUs (AMD EPYC, Intel Xeon).", "RPBE stresses of the perfect crystal, for its lattice, in the DFT code (3 atoms): 19 s on 16 vCPUs (AMD EPYC).", "RPBE single point, with a search for lower electronic states, in the DFT code, 4 runs (81 to 82 atoms): 123 to 208 s each on 8 vCPUs (AMD EPYC).", "r²SCAN single point, with a search for lower electronic states, in the DFT code (180 atoms): 894 s on 16 vCPUs (Intel Xeon).", "r²SCAN single point, with a search for lower electronic states, in the DFT code, 8 runs (180 to 181 atoms): 31 to 79 s each on one H200.", "PBEsol single point, with a search for lower electronic states, in the DFT code, 5 runs (180 to 181 atoms): 20 to 48 s each on one H200.", "RPBE single point, with a search for lower electronic states, in the DFT code, 5 runs (180 to 181 atoms): 19 to 49 s each on one H200.", "r²SCAN relaxation, 5 runs (180 to 181 atoms): 221 to 481 s each on 16 vCPUs (AMD EPYC).", "r²SCAN relaxation, 4 runs (180 to 181 atoms): 17 to 25 s each on one H200.", "rev-vdW-DF2 stresses of the perfect crystal, for its lattice, in the DFT code (3 atoms): 36 s on 16 vCPUs (Intel Xeon).", "rev-vdW-DF2 single point, with a search for lower electronic states, in the DFT code, 2 runs (81 to 82 atoms): 142 to 218 s each on 8 vCPUs (AMD EPYC, Intel Xeon).", "r²SCAN relaxation (433 atoms): 20 s on one H100.", "r²SCAN single point, with a search for lower electronic states, in the DFT code, 2 runs (432 to 433 atoms): 74 to 118 s each on one H100.", "PBEsol single point, with a search for lower electronic states, in the DFT code, 2 runs (432 to 433 atoms): 28 to 38 s each on one H100.", "RPBE single point, with a search for lower electronic states, in the DFT code, 2 runs (432 to 433 atoms): 32 to 40 s each on one H100.", "rev-vdW-DF2 single point, with a search for lower electronic states, in the DFT code, 2 runs (432 to 433 atoms): 28 to 55 s each on one H100."]}